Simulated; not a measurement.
{"formula": "Ba12InGa5", "space_group": "C2/m", "property": "a calculation that gave no result", "of": {"calculation": "Bader's analysis"}, "method": {"name": "Bader's analysis, for the crystal as relaxed in r²SCAN", "program": "dft"}, "caution": "The crystal's structure or ground state is in some doubt; see the notes after the results.", "structure": {"cell": {"a": 16.753, "b": 11.247, "c": 33.77, "beta": 91.9}, "sites": [["Ba", "4i", 0.0283, 0, 0.3891], ["Ba", "4i", 0.0286, 0, 0.8976], ["Ba", "4i", 0.2107, 0, 0.4853], ["Ba", "4i", 0.2129, 0, 0.9829], ["Ba", "4i", 0.263, 0, 0.2697], ["Ba", "4i", 0.3083, 0, 0.766], ["Ba", "4i", 0.4616, 0, 0.3609], ["Ba", "4i", 0.465, 0, 0.8624], ["Ba", "8j", 0.073, 0.2536, 0.2914], ["Ba", "8j", 0.0893, 0.2662, 0.041], ["Ba", "8j", 0.091, 0.2625, 0.5436], ["Ba", "8j", 0.0943, 0.2055, 0.7962], ["Ba", "8j", 0.1627, 0.315, 0.4144], ["Ba", "8j", 0.1679, 0.3243, 0.914], ["Ba", "8j", 0.1688, 0.1764, 0.1655], ["Ba", "8j", 0.1716, 0.1803, 0.6683], ["In", "4i", 0.2429, 0, 0.8704], ["In", "4i", 0.2503, 0, 0.379], ["Ga", "2a", 0, 0, 0], ["Ga", "2c", 0, 0, 0.5], ["Ga", "4i", 0.0405, 0, 0.7202], ["Ga", "4i", 0.0595, 0, 0.2272], ["Ga", "4i", 0.1641, 0, 0.0803], ["Ga", "4i", 0.1764, 0, 0.5872], ["Ga", "4i", 0.3311, 0, 0.664], ["Ga", "4i", 0.3522, 0, 0.1788], ["Ga", "4i", 0.4524, 0, 0.0277], ["Ga", "4i", 0.463, 0, 0.5303], ["Ga", "4i", 0.4652, 0, 0.236]], "relaxed_in": "r²SCAN", "starting_structure": "a calculated one from the Alexandria database"}, "ground_state": {"method": "r²SCAN", "program": "dft", "energy_above_hull_meV_per_atom": 39, "magnetic_order": "ferrimagnetic"}, "notes_on_the_results": {"notes": ["The DFT code has no result, since this run didn't finish.", "The remaining notes are on the crystal's structure and ground state.", "The crystal's relaxation began in space group Immm with 18 atoms in the primitive cell, and didn't keep that symmetry.", "DFT often gives a metal weak moments that the real one lacks, so this one's may not be real.", "Against the structure on which the magnetic orders were first compared, the lowest one's relaxation shifts atoms by up to 0.74 Å."]}, "run_times": {"this_calculation": ["r²SCAN single point with Bader charges, with its SCF unconverged, 2 runs (72 atoms, 30 k-points, spin-polarised): 43 min to 1.8 h each on 32 vCPUs (Intel Xeon).", "r²SCAN single point with Bader charges, out of memory (72 atoms, 30 k-points, spin-polarised): 3 s on 32 vCPUs (Intel Xeon).", "Together these used 81 vCPU-hours."]}}